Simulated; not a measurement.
{"formula": "Cu10Te4S13", "space_group": "Cm", "property": "band gap under pressure", "method": {"name": "r²SCAN, from cells of slightly less and more volume with the shape and atoms relaxed, at 0 K", "program": "dft", "known_error": "In our tests of r²SCAN on nine mostly stiff crystals without moments, the gap's dE/d ln V was on average 1.0 eV from the measured one and its dE/dP 7 meV per GPa, though a soft crystal's error per GPa can be many times that."}, "notes": ["The slopes leave out spin–orbit coupling, which can change them.", "The remaining notes are on the crystal's structure and ground state.", "r²SCAN puts Cu's and Ag's filled d levels too high, so such a compound's gap is typically 0.6 to 1.1 eV too narrow, and can close."], "caution": "Some of these results are doubtful; see the notes after them.", "values": {"gap_slope_with_pressure_meV_per_GPa": 4.0, "gap_slope_with_log_volume_eV": -0.17, "least_direct_gap_slope_with_log_volume_eV": null, "hydrostatic_bulk_modulus_GPa": 43.4}, "structure": {"cell": {"a": 10.142, "b": 14.619, "c": 8.914, "beta": 124.49}, "sites": [["Cu", "2a", 0, 0, 0], ["Cu", "2a", 0.4311, 0, 0.9897], ["Cu", "4b", 0.0952, 0.3742, 0.7456], ["Cu", "4b", 0.2147, 0.2545, 0.4976], ["Cu", "4b", 0.3305, 0.1098, 0.2265], ["Cu", "4b", 0.3356, 0.3747, 0.2451], ["Te", "2a", 0.2112, 0, 0.5283], ["Te", "2a", 0.6991, 0, 0.4696], ["Te", "4b", 0.4698, 0.2646, 0.9831], ["S", "2a", 0.2286, 0, 0.02], ["S", "2a", 0.7419, 0, 0.7711], ["S", "2a", 0.9631, 0, 0.2229], ["S", "4b", 0.0781, 0.3867, 0.9921], ["S", "4b", 0.1995, 0.2363, 0.7438], ["S", "4b", 0.3419, 0.1263, 0.4807], ["S", "4b", 0.3693, 0.3747, 0.5203], ["S", "4b", 0.453, 0.2401, 0.2453]], "relaxed_in": "r²SCAN", "starting_structure": "a calculated one from the Open Quantum Materials Database"}, "ground_state": {"method": "r²SCAN", "program": "dft", "energy_above_hull_meV_per_atom": 19, "band_gap_eV": 0.57, "band_gap_with_spin_orbit_eV": 0.55, "magnetic_order": "none"}, "notes_on_the_results": {"notes": ["With 2% less and more volume (steps of 0.02 in ln V), and the shape and atoms relaxed, the pressure changes by +0.90 and −0.83 GPa, which is a bulk modulus of 43.4 GPa. Each 1% of volume changes a by 0.15%, b by 0.39% and c by 0.40%, and the angles too.", "The r²SCAN gap changes by +3 meV when squeezed and by −3 meV when stretched, so dE/d ln V is −0.17 eV and dE/dP is 4.0 meV per GPa.", "The least direct gap changes by −16 meV when squeezed and by +6 meV when stretched. Those make no single slope. The squeezed side alone gives a dE/d ln V of 0.79 eV and the stretched side 0.28, and neither counts as a result.", "A slope of under 1 eV in the volume is within the method's error, so even its sign is unsure."]}, "run_times": {"this_property": ["r²SCAN relaxation in a fixed cell, 7 runs (27 atoms, 72 k-points): from 53 s to 2.3 min (both of those: 5 steps) on 16 vCPUs, summing to 12 min.", "r²SCAN single point with band energies, 3 runs (27 atoms, 45 k-points, bands at 36 k-points): 40 to 65 s each on 16 vCPUs (Intel Xeon), summing to 2.5 min.", "Together these used 3.7 vCPU-hours."]}}